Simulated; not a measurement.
{"material": "amorphous SiO₂/largely crystalline HfO₂ with an oxide layer of 50% Rb and 50% Ta", "family": "dipole layers between amorphous silica and largely crystalline hafnia", "design": {"dopant": "Rb", "codopant": "Ta", "share": 50}, "added_cations_1e14_per_cm2": {"Rb": 3.63, "Ta": 3.63}, "method": "Learned potentials made this structure. NEP89 quenched the two films, and PET-MAD relaxed them, and then, with every mass set to 25 u, melted the middle of the stack at 5000 K, held it at 3200 K for 4.5 ps, cooled it to 1400 K in 9 ps and then to 100 K, and relaxed it. r²SCAN at 500 eV (PAW, Γ point, dipole correction) then relaxed it for up to 12 steps, towards 0.12 eV/Å. Atoms tagged 0 stayed where the potentials put them, and those tagged 2 moved as one body. The undoped stacks' and crystalline oxides' values were calculated beforehand in the DFT code, with the same PAW files. A threshold shift is the vacuum step of a blank, which is the same stack with a layer of HfO₂, less this stack's.", "check_against_measurements": "This method missed its check: for six elements, differences between mean shifts were 0.32 V off, where 0.25 was allowed and predicting no change gives 0.44. That supports a large change's direction, and not its size. The other quantities are unchecked. No measured shift was compared for Rb.", "limits": "There is no silicon channel, gate metal or fixed charge, and the layer was put at the interface by hand. The potentials have no explicit long-range electrostatics. PET-MAD's energies favour large dipoles more than r²SCAN's do, so it probably exaggerates differences between layers. The slab's free faces can set its gap. The melt's height is fixed by an assumed volume for each oxide, which the added thickness mostly repeats.", "note": "This is one small glass. Its step scatters from glass to glass by 0.6 to 1.2 V, depending on the layer, so only the mean of many is a prediction. A state's shares are as the DFT code divides it among the atoms, and another division would give other shares.", "zero_of_the_shifts": "The blank only adds HfO₂ to HfO₂, which should shift nothing, yet its vacuum step lies 0.26 ± 0.05 V from that of the stack with no layer, for an unknown cause. So the zero of these shifts is unsure by about that much, and those from the blank were mostly more negative than the measured ones.", "threshold_shift_of_all_cells_V": {"mean": -1.18, "standard_error": 0.084, "cells": 128, "mean_from_the_stack_with_no_layer": -0.916}, "r2SCAN": {"vacuum_step_hafnia_less_silica_eV": -0.466, "slab_gap_eV": 3.852, "highest_filled_state_shares": {"Si": 0.05, "O": 0.94, "Hf": 0.0, "Rb": 0.01, "Ta": 0.0}, "lowest_empty_state_shares": {"Si": 0.0, "O": 0.35, "Hf": 0.12, "Rb": 0.01, "Ta": 0.52}, "threshold_shift_V": -0.386, "largest_force_left_eV_per_angstrom": 0.079, "dopants": {"Rb": {"effective_coordination_number": 4.54, "oxygen_bond_angstrom": 2.87, "share_of_its_oxygens_on_Si": 0.28, "share_of_its_oxygens_on_Hf": 0.5}, "Ta": {"effective_coordination_number": 4.79, "oxygen_bond_angstrom": 1.935, "share_of_its_oxygens_on_Si": 0.06, "share_of_its_oxygens_on_Hf": 0.62}}, "Si_O_Si_bridges": 47, "oxygens_on_one_Si": 2, "O_O_bonds": 0}, "structure_from_the_learned_potentials": {"cell_angstrom": [10.5, 10.5, 30.0], "elements": "Si O Si O O O O O O Si O O O O Si Si O Si O Si O O O O Si O Si Si O O Si O O Si Si Si O O O Si O Si O O O Si Si Si Si O O O O O O O O O O O Si Si O O Si O O Si O O O O O O O Hf Hf O O Hf O O O Hf O O Hf O Hf O O Hf O Hf O O Hf Hf O O Hf O O Hf O O O O Hf Hf Hf O O O O O Hf O Hf O O O O O O O O Hf Hf O O O Hf Hf Hf O O O O O O Hf Hf O O Rb O Rb O O O Ta Rb Ta O Ta Ta O Rb O O O O O", "tags": "00010100001101010001111001111001111101100101001000011001000111011110001111212111112121212121211111221211212122221112212222211211122122121222122211111111111111111111", "positions_angstrom": [[9.522, 5.212, 6.656], [1.116, 10.161, 7.867], [8.882, 2.516, 6.649], [1.521, 9.898, 11.938], [2.77, 6.05, 5.824], [8.196, 2.979, 12.592], [8.828, 3.955, 5.872], [6.67, 3.954, 9.222], [2.35, 8.626, 5.942], [1.227, 9.735, 6.277], [0.472, 7.492, 12.714], [9.351, 5.366, 12.749], [7.623, 1.512, 6.382], [4.485, 8.336, 10.274], [9.323, 7.994, 6.596], [3.384, 4.426, 9.394], [2.025, 3.406, 5.561], [4.542, 7.228, 9.107], [2.175, 1.933, 7.612], [2.705, 0.382, 11.385], [8.347, 0.884, 10.946], [0.77, 1.838, 9.789], [2.429, 1.915, 11.83], [5.944, 7.46, 8.288], [6.15, 8.318, 6.908], [4.08, 10.29, 11.998], [9.529, 6.899, 12.186], [10.32, 7.996, 9.641], [2.802, 0.315, 9.76], [8.635, 5.38, 8.024], [1.447, 2.0, 6.155], [7.274, 8.997, 10.576], [6.148, 2.156, 11.214], [7.012, 7.806, 11.714], [9.309, 3.953, 11.926], [1.376, 2.823, 10.956], [1.71, 0.561, 5.434], [4.276, 3.12, 9.718], [6.732, 6.339, 11.278], [3.375, 7.465, 6.392], [9.518, 6.581, 5.814], [7.442, 1.608, 12.072], [7.717, 8.217, 6.488], [4.198, 5.773, 9.762], [3.365, 7.484, 8.017], [2.111, 4.739, 6.537], [1.587, 8.272, 11.813], [8.258, 4.146, 8.999], [6.875, 0.624, 7.548], [3.033, 4.495, 7.833], [9.944, 7.774, 8.102], [7.167, 0.676, 13.373], [0.267, 3.276, 12.032], [5.924, 9.937, 7.0], [8.842, 2.826, 8.247], [9.816, 9.472, 10.065], [4.935, 7.755, 5.937], [0.576, 4.932, 7.036], [10.242, 9.147, 5.908], [1.353, 7.901, 10.229], [8.322, 10.075, 9.984], [5.807, 2.658, 9.683], [5.98, 1.523, 8.541], [9.557, 6.894, 10.565], [4.388, 8.694, 11.84], [9.022, 4.224, 10.392], [8.349, 7.858, 12.727], [1.67, 0.915, 8.764], [10.326, 1.927, 6.277], [8.086, 10.448, 8.394], [2.061, 4.157, 10.321], [3.065, 7.87, 12.392], [8.38, 1.158, 20.783], [1.234, 10.47, 17.035], [1.388, 4.719, 24.562], [1.405, 10.313, 19.199], [8.393, 6.164, 23.032], [8.405, 3.719, 20.725], [10.105, 1.271, 18.753], [8.333, 10.31, 19.23], [0.411, 2.55, 16.132], [1.351, 8.886, 20.704], [6.636, 2.328, 22.556], [10.096, 2.61, 20.393], [1.382, 2.275, 24.499], [7.013, 8.746, 18.684], [3.137, 3.571, 24.138], [1.491, 6.377, 20.921], [6.638, 3.578, 24.142], [1.418, 3.639, 20.712], [4.891, 9.969, 24.558], [3.24, 2.47, 20.313], [10.135, 7.571, 22.541], [3.166, 7.718, 20.434], [6.418, 1.034, 18.878], [10.062, 9.271, 18.903], [6.496, 7.486, 17.124], [4.787, 10.087, 18.755], [6.641, 10.298, 22.745], [8.394, 9.976, 24.556], [6.661, 2.529, 20.401], [3.141, 5.042, 22.746], [4.826, 6.534, 21.012], [6.562, 7.619, 20.473], [10.138, 10.297, 22.734], [5.052, 3.763, 19.96], [3.136, 2.321, 22.55], [10.199, 4.002, 18.826], [4.891, 0.912, 23.036], [10.141, 8.825, 24.124], [1.389, 0.909, 23.023], [10.13, 2.325, 22.544], [5.001, 6.099, 16.805], [5.983, 0.923, 15.934], [10.303, 6.456, 18.977], [8.389, 2.283, 24.508], [4.891, 6.16, 23.035], [4.891, 1.371, 20.956], [3.142, 8.823, 24.128], [6.651, 7.576, 22.55], [3.145, 7.569, 22.546], [3.143, 10.294, 22.738], [4.885, 4.721, 24.566], [2.927, 3.87, 18.624], [4.956, 8.964, 20.398], [1.391, 7.528, 24.494], [1.405, 1.149, 20.781], [1.386, 5.097, 19.358], [10.089, 7.86, 20.434], [8.401, 7.532, 24.506], [6.64, 5.049, 22.752], [9.448, 0.228, 15.062], [8.389, 0.916, 23.03], [1.39, 6.155, 23.028], [8.513, 5.216, 19.025], [4.884, 2.278, 24.512], [8.324, 8.95, 20.761], [4.896, 7.529, 24.504], [8.39, 4.726, 24.563], [10.14, 5.042, 22.742], [8.081, 6.209, 17.294], [6.646, 8.826, 24.134], [10.136, 3.572, 24.134], [1.392, 9.969, 24.549], [3.152, 6.294, 18.85], [3.128, 1.922, 15.933], [4.989, 8.962, 17.188], [6.093, 4.9, 13.512], [8.346, 6.41, 20.742], [7.658, 3.128, 15.711], [7.256, 8.759, 15.58], [4.63, 5.004, 18.376], [9.756, 4.893, 15.537], [7.539, 0.027, 15.197], [7.431, 3.422, 18.529], [6.707, 2.421, 17.036], [10.233, 1.014, 16.686], [2.941, 9.03, 18.837], [2.666, 8.009, 16.221], [8.209, 0.691, 17.107], [5.12, 3.493, 17.158], [6.234, 6.128, 19.003], [3.246, 1.047, 18.849], [5.737, 8.372, 12.642]]}, "structure_after_r2SCAN": {"cell_angstrom": [10.5, 10.5, 30.0], "elements": "Si O Si O O O O O O Si O O O O Si Si O Si O Si O O O O Si O Si Si O O Si O O Si Si Si O O O Si O Si O O O Si Si Si Si O O O O O O O O O O O Si Si O O Si O O Si O O O O O O O Hf Hf O O Hf O O O Hf O O Hf O Hf O O Hf O Hf O O Hf Hf O O Hf O O Hf O O O O Hf Hf Hf O O O O O Hf O Hf O O O O O O O O Hf Hf O O O Hf Hf Hf O O O O O O Hf Hf O O Rb O Rb O O O Ta Rb Ta O Ta Ta O Rb O O O O O", "tags": "00010100001101010001111001111001111101100101001000011001000111011110001111212111112121212121211111221211212122221112212222211211122122121222122211111111111111111111", "positions_angstrom": [[9.522, 5.212, 6.656], [1.116, 10.161, 7.867], [8.882, 2.516, 6.649], [1.554, 9.939, 11.95], [2.77, 6.05, 5.824], [8.152, 3.061, 12.527], [8.828, 3.955, 5.872], [6.67, 3.954, 9.222], [2.35, 8.626, 5.942], [1.227, 9.735, 6.277], [0.476, 7.555, 12.685], [9.425, 5.396, 12.699], [7.623, 1.512, 6.382], [4.486, 8.365, 10.242], [9.323, 7.994, 6.596], [3.35, 4.446, 9.395], [2.025, 3.406, 5.561], [4.542, 7.228, 9.107], [2.175, 1.933, 7.612], [2.744, 0.408, 11.374], [8.325, 0.974, 10.894], [0.768, 1.835, 9.782], [2.465, 1.945, 11.8], [5.944, 7.46, 8.288], [6.15, 8.318, 6.908], [4.114, 10.302, 11.975], [9.552, 6.924, 12.146], [10.336, 8.048, 9.628], [2.814, 0.327, 9.749], [8.635, 5.38, 8.024], [1.447, 2.0, 6.155], [7.287, 9.071, 10.597], [6.075, 2.224, 11.153], [7.031, 7.834, 11.67], [9.329, 3.975, 11.911], [1.368, 2.824, 10.949], [1.71, 0.561, 5.434], [4.235, 3.131, 9.654], [6.762, 6.402, 11.13], [3.375, 7.465, 6.392], [9.518, 6.581, 5.814], [7.383, 1.725, 11.974], [7.717, 8.217, 6.488], [4.169, 5.787, 9.783], [3.365, 7.484, 8.017], [2.111, 4.739, 6.537], [1.604, 8.315, 11.791], [8.258, 4.146, 8.999], [6.875, 0.624, 7.548], [3.033, 4.495, 7.833], [9.944, 7.774, 8.102], [6.936, 0.849, 13.234], [0.258, 3.237, 12.035], [5.924, 9.937, 7.0], [8.842, 2.826, 8.247], [9.828, 9.523, 10.063], [4.935, 7.755, 5.937], [0.576, 4.932, 7.036], [10.242, 9.147, 5.908], [1.371, 7.966, 10.204], [8.334, 10.13, 9.986], [5.765, 2.686, 9.631], [5.98, 1.523, 8.541], [9.584, 6.934, 10.533], [4.404, 8.703, 11.814], [9.068, 4.242, 10.365], [8.348, 7.838, 12.701], [1.67, 0.915, 8.764], [10.326, 1.927, 6.277], [8.086, 10.448, 8.394], [2.033, 4.176, 10.325], [3.076, 7.885, 12.353], [8.029, 2.008, 20.517], [0.934, 11.268, 16.798], [1.027, 5.592, 24.309], [1.066, 11.15, 18.966], [8.032, 7.037, 22.779], [8.044, 4.562, 20.474], [9.82, 2.11, 18.501], [7.962, 11.109, 19.009], [0.08, 3.298, 15.794], [0.992, 9.744, 20.453], [6.275, 3.202, 22.303], [9.746, 3.447, 20.143], [1.02, 3.149, 24.246], [6.631, 9.555, 18.448], [2.775, 4.445, 23.885], [1.116, 7.24, 20.66], [6.277, 4.452, 23.889], [1.067, 4.495, 20.46], [4.53, 10.843, 24.305], [2.882, 3.293, 20.057], [9.774, 8.444, 22.288], [2.811, 8.555, 20.186], [6.055, 1.827, 18.627], [9.701, 10.107, 18.654], [6.091, 8.189, 16.934], [4.439, 10.873, 18.47], [6.28, 11.172, 22.492], [8.033, 10.849, 24.303], [6.299, 3.348, 20.146], [2.78, 5.916, 22.493], [4.463, 7.384, 20.765], [6.192, 8.45, 20.23], [9.776, 11.171, 22.482], [4.678, 4.581, 19.683], [2.774, 3.194, 22.297], [9.84, 4.822, 18.572], [4.53, 1.786, 22.783], [9.78, 9.698, 23.871], [1.027, 1.783, 22.77], [9.768, 3.198, 22.292], [4.589, 6.836, 16.528], [5.704, 1.652, 15.696], [9.944, 7.282, 18.722], [8.028, 3.156, 24.255], [4.53, 7.034, 22.782], [4.537, 2.231, 20.709], [2.781, 9.697, 23.875], [6.29, 8.45, 22.297], [2.783, 8.443, 22.293], [2.782, 11.168, 22.485], [4.524, 5.595, 24.313], [2.536, 4.679, 18.319], [4.596, 9.803, 20.138], [1.029, 8.401, 24.241], [1.061, 2.007, 20.533], [1.026, 5.935, 19.114], [9.74, 8.697, 20.178], [8.039, 8.406, 24.254], [6.279, 5.922, 22.5], [9.149, 0.881, 14.909], [8.028, 1.79, 22.777], [1.029, 7.029, 22.775], [8.161, 6.019, 18.807], [4.522, 3.152, 24.259], [7.967, 9.789, 20.528], [4.535, 8.402, 24.252], [8.029, 5.6, 24.31], [9.778, 5.916, 22.489], [7.696, 6.953, 17.083], [6.285, 9.699, 23.881], [9.775, 4.446, 23.881], [1.03, 10.843, 24.296], [2.798, 7.1, 18.625], [2.792, 2.657, 15.706], [4.627, 9.72, 16.913], [5.826, 5.022, 13.274], [7.977, 7.259, 20.481], [7.318, 3.935, 15.462], [7.014, 9.356, 15.473], [4.233, 5.769, 18.099], [9.476, 5.737, 15.501], [7.253, 0.622, 15.122], [7.075, 4.205, 18.285], [6.375, 3.206, 16.784], [9.924, 1.794, 16.462], [2.59, 9.846, 18.584], [2.272, 8.744, 16.055], [7.902, 1.486, 16.915], [4.766, 4.226, 16.895], [5.804, 6.95, 18.748], [2.907, 1.866, 18.605], [5.742, 8.334, 12.605]]}, "run_times": ["melt and quench of 2 cells with the learned potential PET-MAD, 64 runs (164 atoms): 2,657 to 6,683 s each on 4 vCPUs (AMD EPYC, Intel Xeon).", "r²SCAN relaxation, 128 runs (164 atoms): 102 to 1,099 s each on 16 vCPUs (AMD EPYC, Intel Xeon).", "HSE06 single point, 4 runs (164 atoms): 450 to 1,037 s each on 16 vCPUs (AMD EPYC, Intel Xeon)."]}